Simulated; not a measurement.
{"material": "amorphous Ti₆₁Nb₃₉ oxide", "nominal_atomic_percent": {"Nb": 12.21, "O": 68.7, "Ti": 19.09}, "how_its_cells_were_made": "The learned potential PET-MAD-S 1.6 cooled 6 melts of about 99 atoms (starting temperature 3100 to 3700 K) at 68 to 82 K/ps, with its pressure corrected to DFT's, to 45% of their starting temperature, and then to 300 K in a few ps. VASP, in r²SCAN+rVV10 without spin, then relaxed each glass's atoms and volume at 0 K. Springs kept the hot anions from pairing. So fast a quench leaves more disorder than a real glass has, and the composition may really crystallise or unmix.", "cells": 6, "density": {"method": "The volume that VASP's r²SCAN+rVV10 gave after the learned potential's quench.", "known_error": "It was 4% from the measured density (root mean square) in 45 oxide glasses and dense films.", "g_per_cm3": 4.19}, "thermal_conductivity": {"method": "Calculated by the harmonic theory of Allen and Feldman, in r²SCAN+rVV10 without spin, by our plane-wave PAW DFT code. That relaxed each cell's atoms again at its volume, to 0.003 eV/Å, and found its force constants by perturbation theory, at 500 eV and Γ. They were interpolated to 4×4×4 wavevectors, with the long-ranged forces of the Born charges. A mode's diffusivity sums its couplings to the others by the heat flux, and we gave that sum's delta function a Gaussian's standard deviation of 1.2 meV, which is four spacings of the lower half of the modes. The modes have Bose–Einstein statistics, and the structure is frozen at every temperature. Anharmonicity, the long free paths of sound waves, any electrons' heat and a film's interfaces are left out.", "known_error": "It usually reads low, and it failed its check on films. For about 55 bulk oxide glasses at room temperature, it gave a median 0.8 of the measured value, and 0.65 to 1.1 for eight in ten. About a quarter of those were measured as diffusivities, which we multiplied by our own heat capacities. For 19 oxide and nitride films the median was 0.8 too, but that range was 0.5 to 1.6, and it predicted the changes between one laboratory's films no better than assuming none. In–Zn and In–Ga–Zn oxides read 0.45 to 0.75, and no oxide of Hf or Zr could be checked. Other temperatures are nearly unchecked, and the cold values can be much lower still, as Si₃N₄'s was at 100 K.", "numerical_tests": "In tests on three to fourteen oxide cells each, other k-points, a higher cutoff or HSE06 moved the value at 300 K by under 2%. Twice the atoms moved Al₂O₃'s by 2%, and SiO₂'s by −1 ± 8%. VASP's force constants, with our own sum, agreed within 3% in two cells.", "cautions": ["Some of these results are doubtful; see the notes after them."], "at_300_k_w_per_m_k": 0.992, "its_standard_error_over_the_cells": 0.02, "by_cell_at_300_k_w_per_m_k": {"1": 0.954, "2": 1.05, "3": 1.0, "4": 1.03, "5": 0.932, "6": 0.984}, "thermal_diffusivity_at_300_k_mm2_per_s": 0.408, "by_temperature_w_per_m_k": {"100 K": 0.468, "150 K": 0.668, "200 K": 0.812, "250 K": 0.916, "300 K": 0.992, "400 K": 1.09, "500 K": 1.14, "600 K": 1.18}, "notes_on_the_results": {"cautions": ["In cells 1, 2 and 4, some interpolated modes away from Γ are imaginary, and are left out."]}}, "minimum_thermal_conductivity": {"method": "Cahill and Pohl's formula, for comparison, with the speeds of sound from Voigt's averages of VASP's r²SCAN+rVV10 elastic constants. For those a learned potential proposed how the ions follow a strain.", "known_error": "For about 75 oxides and nitrides, the value at 300 K was a median 1.0 times the measured one, and 0.7 to 1.6 for eight in ten. Such cells' Young's moduli average about a fifth under the measured ones, so the speeds are probably a tenth low.", "longitudinal_and_transverse_speeds_km_per_s": [5.48, 2.97], "at_300_k_w_per_m_k": 1.0, "at_high_temperature_w_per_m_k": 1.2}, "thermodynamics": {"method": "Our harmonic sums over the same r²SCAN+rVV10 modes of our DFT code, at constant volume.", "known_error": "They weren't checked against measurements. They leave out anharmonicity, expansion, the glass transition and the configurational entropy.", "heat_capacity_j_per_g_k": {"100 K": 0.218, "150 K": 0.346, "200 K": 0.447, "250 K": 0.523, "300 K": 0.58, "400 K": 0.653, "500 K": 0.696, "600 K": 0.723}, "vibrational_entropy_at_300_k_j_per_k_and_mole_of_atoms": 17.9, "zero_point_energy_mev_per_atom": 73.7}, "vibrations": {"method": "Our sums over the same harmonic r²SCAN+rVV10 modes and Allen–Feldman diffusivities of our DFT code, with the cells pooled. A participation ratio is 1 where all atoms share a mode's energy equally.", "known_error": "They weren't checked against measurements. In four cells of various glasses, VASP's wavenumbers agreed within about 5 cm⁻¹ (root mean square). So small a cell describes the lowest band poorly, and overstates a localised mode's participation ratio.", "columns": ["per cent of the modes", "their mean diffusivity in mm²/s", "per cent of the conductivity at 300 K", "their mean participation ratio at Γ", "per cent of the infrared intensity at Γ, by the Born charges of every cell"], "by_wavenumber_per_cm": {"0 to 50": [1.1, 1.23, 4.6, 0.18, 0.0], "50 to 100": [5.1, 0.663, 11.1, 0.33, 0.7], "100 to 150": [7.6, 0.543, 13.4, 0.4, 1.7], "150 to 200": [8.7, 0.469, 12.9, 0.44, 2.9], "200 to 250": [9.1, 0.416, 11.5, 0.45, 5.9], "250 to 300": [9.1, 0.387, 10.2, 0.46, 8.5], "300 to 350": [8.1, 0.356, 7.9, 0.45, 8.1], "350 to 400": [7.2, 0.331, 6.1, 0.43, 8.3], "400 to 450": [7.1, 0.307, 5.2, 0.42, 8.3], "450 to 500": [6.3, 0.282, 3.9, 0.36, 10.2], "500 to 550": [5.8, 0.273, 3.2, 0.33, 11.0], "550 to 600": [5.3, 0.276, 2.7, 0.31, 11.8], "600 to 650": [4.8, 0.271, 2.2, 0.29, 8.6], "650 to 700": [3.6, 0.227, 1.2, 0.24, 4.8], "700 to 750": [1.6, 0.264, 0.6, 0.26, 2.1], "750 to 800": [2.3, 0.348, 0.9, 0.26, 1.8], "800 to 850": [2.5, 0.39, 1.0, 0.27, 2.2], "850 to 900": [2.2, 0.334, 0.7, 0.18, 1.5], "900 to 950": [1.8, 0.283, 0.4, 0.14, 1.3], "950 to 1000": [0.7, 0.171, 0.1, 0.08, 0.3]}}, "dielectric_response": {"method": "Perturbation theory in r²SCAN+rVV10 by our DFT code, on a shifted 2×2×2 mesh, with the ions' part from the harmonic modes at Γ. One soft mode can dominate that part in a cell, so these are medians over every cell.", "known_error": "These weren't themselves checked against measurements. In 356 oxide cells both constants were a median 2% above those of a method in VASP, whose static constant erred by about 25% against measured oxides. That one was 1.6 to 1.8 times too high for five of nine films with much La or Zr, and only 0.4 to 0.6 of the four highest measured constants, those of Nb₂O₅, SrTa₂O₆, LaLuO₃ and a bismuth borate.", "electronic_dielectric_constant": 5.2, "static_dielectric_constant": 27.3, "mean_born_charges_e": {"Nb": 6.44, "O": -2.62, "Ti": 5.29}}, "run_times": ["r²SCAN+rVV10 relaxation, perturbation theory with a field and Allen–Feldman sums in our DFT code, 6 runs (99 atoms): 479 to 613 s each on 16 vCPUs (AMD EPYC)."]}